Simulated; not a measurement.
{"series": "SiBrN(CH3)2* → SiN(CH3)2* + Br*, on the clean faces of conductors", "what_changes": "the face", "about": "These values are gathered from the members' own records, and the series may have further members that aren't given here. A pair of members is compared in the methods that have both. The methods disagree on it if two put it in opposite orders, each by more than any stated margin, and it's otherwise too close to tell if one is within that margin. Signs are counted likewise. A percentage is null where the mean size is within the margin. Agreement between methods doesn't show that they're right.", "quantities": [{"quantity": "the reaction's energy, in eV", "methods_and_checks": ["Plane-wave PAW DFT. rev-vdW-DF2 made the structures and vibrations, from starts that learned potentials proposed, and r²SCAN+rVV10, optB88-vdW and RPBE are single points on those structures. optB88-vdW is close kin to rev-vdW-DF2, so their agreement shows little, and RPBE has no dispersion, so it binds large fragments too weakly. A star marks what is adsorbed. Each fragment is alone in its cell on a clean face, where a film that grows is crowded and rough. Energies are electronic, with no zero-point energy unless they say so. Against 9 binding energies of H, O and small molecules on Ru, Rh and Ir, derived from measurements, the mean absolute error was 0.33 eV (29% of the mean size) in rev-vdW-DF2, 0.49 (43%) in r²SCAN+rVV10, 0.33 (29%) in optB88-vdW and 0.29 (25%) in RPBE. In rev-vdW-DF2, all of them were too strong. RPBE's error is mostly that of NH₃ and two alkanes, which it binds too weakly or not at all. In rev-vdW-DF2, 7 differences between them of over 0.2 eV (0.61 on average) were 25% off, and 100% had the right sign. So rev-vdW-DF2 missed our pass mark (0.2 eV and 25%, with differences under 50% off and 85% right in sign). Trends between faces are barely tested. No measured case had a halogen, a precursor or a large ligand, or was on Mo or a compound."], "members": [{"member": "C49-TiSi₂(021)", "rev-vdW-DF2": -0.54, "r²SCAN+rVV10": -0.6, "optB88-vdW": -0.47, "RPBE": -0.61}, {"member": "C54-TiSi₂(111)", "rev-vdW-DF2": 0.22, "r²SCAN+rVV10": 0.29, "optB88-vdW": 0.3, "RPBE": 0.2}, {"member": "C54-TiSi₂(131)", "note": "SiBrN(CH3)2* has a pose 0.74 eV lower in rev-vdW-DF2 that counts as broken, though its Si–Br distance is only 3.14 Å, so its energy depends on where a bond is taken to end.", "rev-vdW-DF2": -1.21, "r²SCAN+rVV10": -1.34, "optB88-vdW": -1.25, "RPBE": -1.34}, {"member": "HfSi(210)", "rev-vdW-DF2": -0.26, "r²SCAN+rVV10": -0.28, "optB88-vdW": -0.33, "RPBE": -0.38}, {"member": "Mo₃Si(110)", "rev-vdW-DF2": 0.14, "r²SCAN+rVV10": 0.21, "optB88-vdW": 0.24, "RPBE": 0.24}, {"member": "Mo₅Si₃(110)", "rev-vdW-DF2": -0.68, "r²SCAN+rVV10": -0.74, "optB88-vdW": -0.65, "RPBE": -0.72}, {"member": "NbSi₂(10-12)", "rev-vdW-DF2": -0.36, "r²SCAN+rVV10": -0.41, "optB88-vdW": -0.33, "RPBE": -0.68}, {"member": "TaSi₂(10-12)", "rev-vdW-DF2": -0.17, "r²SCAN+rVV10": -0.25, "optB88-vdW": -0.15, "RPBE": -0.37}, {"member": "TiSi(210)", "rev-vdW-DF2": -0.03, "r²SCAN+rVV10": -0.03, "optB88-vdW": -0.09, "RPBE": -0.1}, {"member": "ZrSi₂(021)", "rev-vdW-DF2": -0.86, "r²SCAN+rVV10": -0.89, "optB88-vdW": -0.74, "RPBE": -0.9}, {"member": "hexagonal MoSi₂(10-11)", "note": "Br* moves an atom of the slab by 0.8 Å, so it doesn't simply lie on the face as that was cut.", "rev-vdW-DF2": -0.31, "r²SCAN+rVV10": -0.44, "optB88-vdW": -0.33, "RPBE": -0.51}, {"member": "tetragonal MoSi₂(110)", "rev-vdW-DF2": -0.17, "r²SCAN+rVV10": -0.04, "optB88-vdW": -0.18, "RPBE": 0.0}, {"member": "tetragonal MoSi₂(112)", "rev-vdW-DF2": -0.09, "r²SCAN+rVV10": 0.02, "optB88-vdW": -0.09, "RPBE": -0.21}, {"member": "tetragonal WSi₂(112)", "rev-vdW-DF2": -0.16, "r²SCAN+rVV10": -0.1, "optB88-vdW": -0.15, "RPBE": -0.27}], "agreement": {"margin": 0.05, "all methods but RPBE": {"on_each_member's_sign": {"agree": 11, "disagree": 0, "too_close_to_tell": 3}, "on_each_pair's_order": {"agree": 82, "disagree": 0, "too_close_to_tell": 9}}, "all methods": {"on_each_member's_sign": {"agree": 11, "disagree": 0, "too_close_to_tell": 3}, "on_each_pair's_order": {"agree": 78, "disagree": 3, "too_close_to_tell": 10}}, "r²SCAN+rVV10 against rev-vdW-DF2": {"on_each_member's_sign": {"agree": 11, "disagree": 0, "too_close_to_tell": 3}, "on_each_pair's_order": {"agree": 83, "disagree": 0, "too_close_to_tell": 8}, "mean_difference": -0.00857, "mean_absolute_difference_as_percent_of_the_mean_size": 19.2, "mean_absolute_difference_in_changes_between_members_as_percent_of_their_mean_size": 22.5}, "optB88-vdW against rev-vdW-DF2": {"on_each_member's_sign": {"agree": 13, "disagree": 0, "too_close_to_tell": 1}, "on_each_pair's_order": {"agree": 84, "disagree": 0, "too_close_to_tell": 7}, "mean_difference": 0.0186, "mean_absolute_difference_as_percent_of_the_mean_size": 12.7, "mean_absolute_difference_in_changes_between_members_as_percent_of_their_mean_size": 15.6}, "RPBE against rev-vdW-DF2": {"on_each_member's_sign": {"agree": 12, "disagree": 0, "too_close_to_tell": 2}, "on_each_pair's_order": {"agree": 80, "disagree": 3, "too_close_to_tell": 8}, "mean_difference": -0.0836, "mean_absolute_difference_as_percent_of_the_mean_size": 32.9, "mean_absolute_difference_in_changes_between_members_as_percent_of_their_mean_size": 31.2}}}, {"quantity": "the barrier, as the rise from the reactants to the highest of them, the top and the products, in eV", "methods_and_checks": ["Plane-wave PAW DFT. rev-vdW-DF2 made the structures and vibrations, from starts that learned potentials proposed, and r²SCAN+rVV10, optB88-vdW and RPBE are single points on those structures. optB88-vdW is close kin to rev-vdW-DF2, so their agreement shows little, and RPBE has no dispersion, so it binds large fragments too weakly. A star marks what is adsorbed. Each fragment is alone in its cell on a clean face, where a film that grows is crowded and rough. Energies are electronic, with no zero-point energy unless they say so. Against 15 barriers of small molecules on Ru, Rh, Ir and NiAl, derived from measurements (three are those of functionals that match molecular beams, one of them RPBE), the mean absolute error was 0.41 eV (46% of the mean size) in rev-vdW-DF2, 0.50 (55%) in r²SCAN+rVV10, 0.35 (39%) in optB88-vdW and 0.16 (18%) in RPBE. On average rev-vdW-DF2 put the 7 from the gas 0.56 eV (77%) too low, the 5 splittings on the surface 0.29 eV (31%) too low and the 3 recombinations 0.28 eV (22%) too high. In rev-vdW-DF2, 29 differences between them of over 0.2 eV (0.87 on average) were 58% off, and 86% had the right sign. So rev-vdW-DF2 missed our pass mark (0.2 eV and 25%, with differences under 50% off and 85% right in sign). RPBE met it. Trends between faces are barely tested. No measured case had a halogen, a precursor or a large ligand, or was on Mo or a silicide."], "members": [{"member": "C49-TiSi₂(021)", "rev-vdW-DF2": 0.48, "r²SCAN+rVV10": 0.59, "optB88-vdW": 0.45, "RPBE": 0.3}, {"member": "C54-TiSi₂(111)", "rev-vdW-DF2": 0.5, "r²SCAN+rVV10": 0.56, "optB88-vdW": 0.46, "RPBE": 0.3}, {"member": "C54-TiSi₂(131)", "note": "The Si–Br distance is already 3.18 Å in the minimum before this saddle, which is past what counts as a bond. SiBrN(CH3)2* has a pose 0.74 eV lower in rev-vdW-DF2 that counts as broken, though its Si–Br distance is only 3.14 Å, so its energy depends on where a bond is taken to end.", "rev-vdW-DF2": 0.28, "r²SCAN+rVV10": 0.28, "optB88-vdW": 0.24, "RPBE": 0.0}, {"member": "HfSi(210)", "rev-vdW-DF2": 0.04, "r²SCAN+rVV10": 0.09, "optB88-vdW": 0.01, "RPBE": 0.06}, {"member": "Mo₃Si(110)", "rev-vdW-DF2": 0.43, "r²SCAN+rVV10": 0.53, "optB88-vdW": 0.42, "RPBE": 0.24}, {"member": "Mo₅Si₃(110)", "rev-vdW-DF2": 0.36, "r²SCAN+rVV10": 0.44, "optB88-vdW": 0.37, "RPBE": 0.31}, {"member": "NbSi₂(10-12)", "rev-vdW-DF2": 0.6, "r²SCAN+rVV10": 0.73, "optB88-vdW": 0.59, "RPBE": 0.47}, {"member": "TaSi₂(10-12)", "rev-vdW-DF2": 0.6, "r²SCAN+rVV10": 0.73, "optB88-vdW": 0.58, "RPBE": 0.46}, {"member": "TiSi(210)", "rev-vdW-DF2": 0.04, "r²SCAN+rVV10": 0.09, "optB88-vdW": 0.02, "RPBE": 0.08}, {"member": "ZrSi₂(021)", "rev-vdW-DF2": 0.12, "r²SCAN+rVV10": 0.22, "optB88-vdW": 0.15, "RPBE": 0.14}, {"member": "hexagonal MoSi₂(10-11)", "note": "Br* moves an atom of the slab by 0.8 Å, so it doesn't simply lie on the face as that was cut.", "rev-vdW-DF2": 0.5, "r²SCAN+rVV10": 0.58, "optB88-vdW": 0.49, "RPBE": 0.37}, {"member": "tetragonal MoSi₂(110)", "note": "On a rigid slab the saddle has no imaginary mode, so its lowest one is left out of the rates.", "rev-vdW-DF2": 0.33, "r²SCAN+rVV10": 0.57, "optB88-vdW": 0.32, "RPBE": 0.28}, {"member": "tetragonal MoSi₂(112)", "rev-vdW-DF2": 0.27, "r²SCAN+rVV10": 0.37, "optB88-vdW": 0.3, "RPBE": 0.25}, {"member": "tetragonal WSi₂(112)", "rev-vdW-DF2": 0.26, "r²SCAN+rVV10": 0.33, "optB88-vdW": 0.28, "RPBE": 0.23}], "agreement": {"margin": 0.05, "all methods but RPBE": {"on_each_member's_sign": {"agree": 12, "disagree": 0, "too_close_to_tell": 2}, "on_each_pair's_order": {"agree": 71, "disagree": 0, "too_close_to_tell": 20}}, "all methods": {"on_each_member's_sign": {"agree": 11, "disagree": 0, "too_close_to_tell": 3}, "on_each_pair's_order": {"agree": 62, "disagree": 4, "too_close_to_tell": 25}}, "r²SCAN+rVV10 against rev-vdW-DF2": {"on_each_member's_sign": {"agree": 12, "disagree": 0, "too_close_to_tell": 2}, "on_each_pair's_order": {"agree": 74, "disagree": 0, "too_close_to_tell": 17}, "mean_difference": 0.0929, "mean_absolute_difference_as_percent_of_the_mean_size": 27.0, "mean_absolute_difference_in_changes_between_members_as_percent_of_their_mean_size": 26.4}, "optB88-vdW against rev-vdW-DF2": {"on_each_member's_sign": {"agree": 12, "disagree": 0, "too_close_to_tell": 2}, "on_each_pair's_order": {"agree": 76, "disagree": 0, "too_close_to_tell": 15}, "mean_difference": -0.00929, "mean_absolute_difference_as_percent_of_the_mean_size": 6.4, "mean_absolute_difference_in_changes_between_members_as_percent_of_their_mean_size": 12.4}, "RPBE against rev-vdW-DF2": {"on_each_member's_sign": {"agree": 11, "disagree": 0, "too_close_to_tell": 3}, "on_each_pair's_order": {"agree": 65, "disagree": 4, "too_close_to_tell": 22}, "mean_difference": -0.0943, "mean_absolute_difference_as_percent_of_the_mean_size": 30.8, "mean_absolute_difference_in_changes_between_members_as_percent_of_their_mean_size": 52.1}}}]}